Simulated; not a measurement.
{"series": "Core levels after a step on amorphous HfO₂ with 6.7 OH per nm²: M(NMe₂)₄ binds at O–H and loses NMe₂ as HNMe₂", "what_changes": "the central atom M", "about": "These values are gathered from the members' own records, and the series may have further members that aren't given here. A pair of members is compared in the methods that have both. The methods disagree on it if two put it in opposite orders, each by more than any stated margin, and it's otherwise too close to tell if one is within that margin. Signs are counted likewise. A percentage is null where the mean size is within the margin. Agreement between methods doesn't show that they're right.", "quantities": [{"quantity": "N 1s binding energy from the clean face's vacuum level, in eV", "methods_and_checks": ["Plane-wave PAW DFT in VASP 6.6.1, as the difference of total energies with and without a core hole, corrected on a surface for the hole's periodic images. Each functional takes the same structure, which r²SCAN+rVV10 in our DFT code relaxed, mostly from a learned potential's proposal. Each element's binding energies are tied to one measured line, so the functionals' agreement on their size shows little, and it's their changes between members that test them. The runs have a frozen core, and on our test molecules r²SCAN's 2p shifts of Al, Si, P and S were on average 6 to 7% larger than all-electron PySCF's, by up to 0.6 eV, and some metals' were off by as large a share or more. A small shift whose initial- and final-state parts nearly cancel can be off by a larger one. A member with unlike atoms of an element gives the sort that its note names. Unless the quantity names an element, that atom can be of another element from one member to the next, as the one that binds comes first. Outside metals each face has its own zero, its vacuum level, so a change of binding energy between faces includes that of their potentials, and spectra wouldn't show it as it stands. Members can differ in their site and coverage, and their own records have the known errors."], "members": [{"member": "Hf", "note": "1s of N in C6H18HfN3, bonded to 2 C and Hf, and to Hf of the surface; its own record has a doubt; its sort is unchecked against measurements", "r²SCAN": 402.36, "HSE06": 402.46, "PBEsol": 402.49}, {"member": "Zr", "note": "1s of N in C6H18N3Zr, bonded to 2 C and Zr; its sort is unchecked against measurements", "r²SCAN": 401.83, "HSE06": 401.85, "PBEsol": 401.98}], "agreement": {"margin": 0.1, "all methods": {"on_each_member's_sign": {"agree": 2, "disagree": 0}, "on_each_pair's_order": {"agree": 1, "disagree": 0}}, "HSE06 against r²SCAN": {"on_each_member's_sign": {"agree": 2, "disagree": 0}, "on_each_pair's_order": {"agree": 1, "disagree": 0}, "mean_difference": 0.06, "mean_absolute_difference_as_percent_of_the_mean_size": 0.0, "mean_absolute_difference_in_changes_between_members_as_percent_of_their_mean_size": 15.1}, "PBEsol against r²SCAN": {"on_each_member's_sign": {"agree": 2, "disagree": 0}, "on_each_pair's_order": {"agree": 1, "disagree": 0}, "mean_difference": 0.14, "mean_absolute_difference_as_percent_of_the_mean_size": 0.0, "mean_absolute_difference_in_changes_between_members_as_percent_of_their_mean_size": 3.8}}}, {"quantity": "C 1s binding energy from the clean face's vacuum level, in eV", "methods_and_checks": ["Plane-wave PAW DFT in VASP 6.6.1, as the difference of total energies with and without a core hole, corrected on a surface for the hole's periodic images. Each functional takes the same structure, which r²SCAN+rVV10 in our DFT code relaxed, mostly from a learned potential's proposal. Each element's binding energies are tied to one measured line, so the functionals' agreement on their size shows little, and it's their changes between members that test them. The runs have a frozen core, and on our test molecules r²SCAN's 2p shifts of Al, Si, P and S were on average 6 to 7% larger than all-electron PySCF's, by up to 0.6 eV, and some metals' were off by as large a share or more. A small shift whose initial- and final-state parts nearly cancel can be off by a larger one. A member with unlike atoms of an element gives the sort that its note names. Unless the quantity names an element, that atom can be of another element from one member to the next, as the one that binds comes first. Outside metals each face has its own zero, its vacuum level, so a change of binding energy between faces includes that of their potentials, and spectra wouldn't show it as it stands. Members can differ in their site and coverage, and their own records have the known errors."], "members": [{"member": "Hf", "note": "1s of C in C6H18HfN3, bonded to 3 H and N; its own record has a doubt; its sort is unchecked against measurements", "r²SCAN": 290.19, "HSE06": 290.23, "PBEsol": 290.16}, {"member": "Zr", "note": "1s of C in C6H18N3Zr, bonded to 3 H and N; its sort is unchecked against measurements", "r²SCAN": 289.64, "HSE06": 289.67, "PBEsol": 289.58}], "agreement": {"margin": 0.1, "all methods": {"on_each_member's_sign": {"agree": 2, "disagree": 0}, "on_each_pair's_order": {"agree": 1, "disagree": 0}}, "HSE06 against r²SCAN": {"on_each_member's_sign": {"agree": 2, "disagree": 0}, "on_each_pair's_order": {"agree": 1, "disagree": 0}, "mean_difference": 0.035, "mean_absolute_difference_as_percent_of_the_mean_size": 0.0, "mean_absolute_difference_in_changes_between_members_as_percent_of_their_mean_size": 1.8}, "PBEsol against r²SCAN": {"on_each_member's_sign": {"agree": 2, "disagree": 0}, "on_each_pair's_order": {"agree": 1, "disagree": 0}, "mean_difference": -0.045, "mean_absolute_difference_as_percent_of_the_mean_size": 0.0, "mean_absolute_difference_in_changes_between_members_as_percent_of_their_mean_size": 5.5}}}, {"quantity": "shift from the substrate's own line, of a surface atom that the species has changed, in eV", "methods_and_checks": ["Plane-wave PAW DFT in VASP 6.6.1, as the difference of total energies with and without a core hole, corrected on a surface for the hole's periodic images. Each functional takes the same structure, which r²SCAN+rVV10 in our DFT code relaxed, mostly from a learned potential's proposal. Each element's binding energies are tied to one measured line, so the functionals' agreement on their size shows little, and it's their changes between members that test them. The runs have a frozen core, and on our test molecules r²SCAN's 2p shifts of Al, Si, P and S were on average 6 to 7% larger than all-electron PySCF's, by up to 0.6 eV, and some metals' were off by as large a share or more. A small shift whose initial- and final-state parts nearly cancel can be off by a larger one. A member with unlike atoms of an element gives the sort that its note names. Unless the quantity names an element, that atom can be of another element from one member to the next, as the one that binds comes first. Outside metals each face has its own zero, its vacuum level, so a change of binding energy between faces includes that of their potentials, and spectra wouldn't show it as it stands. Members can differ in their site and coverage, and their own records have the known errors."], "members": [{"member": "Hf", "note": "1s of surface O bonded to Hf, and to Hf of the species; its own record has a doubt; its sort is unchecked against measurements", "r²SCAN": 0.12, "HSE06": 0.1, "PBEsol": 0.1}, {"member": "Zr", "note": "1s of surface O bonded to 2 Hf, and to Zr of the species; its sort is unchecked against measurements", "r²SCAN": 0.05, "HSE06": 0.07, "PBEsol": 0.0}], "agreement": {"margin": 0.1, "all methods": {"on_each_member's_sign": {"agree": 0, "disagree": 0, "too_close_to_tell": 2}, "on_each_pair's_order": {"agree": 0, "disagree": 0, "too_close_to_tell": 1}}, "HSE06 against r²SCAN": {"on_each_member's_sign": {"agree": 0, "disagree": 0, "too_close_to_tell": 2}, "on_each_pair's_order": {"agree": 0, "disagree": 0, "too_close_to_tell": 1}, "mean_difference": 0.0, "mean_absolute_difference_as_percent_of_the_mean_size": null, "mean_absolute_difference_in_changes_between_members_as_percent_of_their_mean_size": null}, "PBEsol against r²SCAN": {"on_each_member's_sign": {"agree": 0, "disagree": 0, "too_close_to_tell": 2}, "on_each_pair's_order": {"agree": 0, "disagree": 0, "too_close_to_tell": 1}, "mean_difference": -0.035, "mean_absolute_difference_as_percent_of_the_mean_size": null, "mean_absolute_difference_in_changes_between_members_as_percent_of_their_mean_size": null}}}]}